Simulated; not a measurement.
{"formula": "Ca2BiCrO6", "space_group": "Cmc2_1", "property": "magnetic ordering temperature, exchange couplings and magnons", "method": {"name": "r²SCAN+U (U = 1 eV on Cr) fit to collinear orders' energies, with a classical Monte Carlo", "program": "The DFT code and UppASD 6.0.2", "known_error": "On oxides and fluorides with a U it was mostly too low, and came within a quarter of the measured ordering temperature for 7 of 9 in our first test but only 1 of 11 in a second, where it gave 0.1 to 2 times the measured one, and it was far too high for a ferromagnetic iodide."}, "notes": ["These values belong to the calculated collinear order, which may well not be the real one, and another order would have others.", "The couplings are from the energies of collinear orders, with the relaxed crystal held. 16 runs were made, in cells of up to 40 atoms. The k-meshes have 32 to 72 points.", "The model leaves out anisotropy, which can hold a collinear order against a small gain.", "The Curie–Weiss temperature is much rougher than an ordering temperature, and can have the wrong sign where couplings compete.", "A coupling's neighbours are the number of such pairs that an atom of its first site has, on average.", "With the same couplings, quantum spins S would have mean-field and Curie–Weiss temperatures (S + 1)/S times as large as these classical ones.", "With a U the couplings and magnons may still be too strong. Classical spins order too low, which can hide that in the temperature.", "The values leave out spin–orbit coupling.", "The remaining notes are on the crystal's structure and ground state.", "r²SCAN+U can choose the wrong magnetic order, or give one to a crystal that really has none."], "caution": "The crystal's structure or ground state is in some doubt; see the notes after the results.", "structure": {"cell": {"a": 8.881, "b": 11.819, "c": 5.537}, "sites": [["Ca", "8b", 0.1955, 0.105, 0], ["Bi", "4a", 0, 0.4088, 0.0163], ["Cr", "4a", 0, 0.1851, 0.4521], ["O", "4a", 0, 0.0508, 0.3339], ["O", "4a", 0, 0.1827, 0.758], ["O", "8b", 0.1519, 0.4951, 0.7538], ["O", "8b", 0.1526, 0.2484, 0.3246]], "relaxed_in": "r²SCAN+U (U = 1 eV on Cr)", "starting_structure": "a calculated one from the Open Quantum Materials Database"}, "values": {"curie_temperature_K": null, "mean_field_temperature_K": null, "curie_weiss_temperature_K": 3.5, "model_keeps_the_order": false, "magnon_bandwidth_meV": null, "mean_spins_with_what_they_induce_μB": {"Cr": 1.0}, "chief_couplings": [{"pair": "Cr–Cr", "distance_Å": 5.18, "neighbours": 2, "J_meV": -0.11}, {"pair": "Cr–Cr", "distance_Å": 5.45, "neighbours": 4, "J_meV": 0.27}, {"pair": "Cr–Cr", "distance_Å": 5.54, "neighbours": 2, "J_meV": -0.07}, {"pair": "Cr–Cr", "distance_Å": 7.39, "neighbours": 4, "J_meV": 0.03}, {"pair": "Cr–Cr", "distance_Å": 7.94, "neighbours": 2, "J_meV": 0.0}, {"pair": "Cr–Cr", "distance_Å": 8.88, "neighbours": 2, "J_meV": 0.0}, {"pair": "Cr–Cr", "distance_Å": 9.24, "neighbours": 4, "J_meV": 0.01}]}, "ground_state": {"method": "r²SCAN+U", "program": "dft", "energy_above_hull_meV_per_atom": 0, "magnetic_order": "ferromagnetic", "kind_of_order_is_decided_in_this_method": false}, "notes_on_the_results": {"notes": ["They are fitted to E = −Σ J e·e over pairs of unit vectors, so a positive J favours parallel spins. There are 7 couplings, out to 9.2 Å, which take in those of longer bonds. The fit misses the energies by 0.00 meV per spin, where those energies span 1.3 meV per spin.", "All of one atom's couplings add up to: Cr +0.91 meV.", "Cooled in UppASD, the model ends in a spiral with a period of about 16 Å, 0.03 meV per spin below this order. That gain is 6.0% of the cooled state's energy. In that state the Cr–Cr pairs at 5.18 Å that are parallel in this order have a mean cosine of −0.79, and the Cr–Cr pairs at 7.39 Å that are parallel in this order have a mean cosine of −0.71.", "In a classical Monte Carlo (UppASD) the cooled state orders at 1.6 K, against 3.8 K in mean field. Since that state isn't the collinear order that was calculated, neither of its temperatures is given as a value.", "The remaining notes are on the crystal's structure and ground state.", "The magnetic order is undecided, since the lowest states are too close to rank with confidence.", "The gap depends on the order: in r²SCAN+U and on the same k-points, another state, with opposed spins and no net moment, has a gap that is 0.06 eV wider.", "In our tests on oxides of tetravalent or pentavalent Cr, so narrow a gap in r²SCAN with a U was typically a quarter of HSE06's. So it may be several times too narrow, though the only one that we could set against measurement was too wide."]}, "run_times": {"this_property": ["r²SCAN+U single point, 15 runs (spin-polarised): from 22 s (20 atoms, 72 k-points) to 56 s (40 atoms, 32 k-points) on 16 vCPUs (AMD EPYC), summing to 10 min.", "r²SCAN+U single point (20 atoms, 72 k-points, spin-polarised): 47 s on 4 vCPUs (AMD EPYC).", "UppASD, classical Heisenberg Monte Carlo temperature scan with the model's ground state (2 spins and 20 couplings per cell, supercells of some thousands of spins): 70 s on 16 vCPUs (AMD EPYC).", "Together these used 3.1 vCPU-hours."]}}